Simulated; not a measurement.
{"material": "amorphous SiO₂/largely crystalline HfO₂ with an oxide layer of 75% Te and 25% Sr", "family": "dipole layers between amorphous silica and largely crystalline hafnia", "design": {"dopant": "Sr", "codopant": "Te", "share": 75}, "added_cations_1e14_per_cm2": {"Sr": 1.81, "Te": 5.44}, "method": "Learned potentials made this structure. NEP89 quenched the two films, and PET-MAD relaxed them, and then, with every mass set to 25 u, melted the middle of the stack at 5000 K, held it at 3200 K for 4.5 ps, cooled it to 1400 K in 9 ps and then to 100 K, and relaxed it. r²SCAN at 500 eV (PAW, Γ point, dipole correction) then relaxed it for up to 12 steps, towards 0.12 eV/Å. Atoms tagged 0 stayed where the potentials put them, and those tagged 2 moved as one body. The undoped stacks' and crystalline oxides' values were calculated beforehand in the DFT code, with the same PAW files. A threshold shift is the vacuum step of a blank, which is the same stack with a layer of HfO₂, less this stack's.", "check_against_measurements": "This method missed its check: for six elements, differences between mean shifts were 0.32 V off, where 0.25 was allowed and predicting no change gives 0.44. That supports a large change's direction, and not its size. The other quantities are unchecked. Measured with Sr alone, in other stacks: the most negative of five caps of unknown dose (Kirsch et al., Applied Physics Letters, 2008), whose shifts were 0.25 to 0.6 V in size (Sivasubramani et al., VLSI Symposium 2007). No measured shift was compared for Te.", "limits": "There is no silicon channel, gate metal or fixed charge, and the layer was put at the interface by hand. The potentials have no explicit long-range electrostatics. PET-MAD's energies favour large dipoles more than r²SCAN's do, so it probably exaggerates differences between layers. The slab's free faces can set its gap. The melt's height is fixed by an assumed volume for each oxide, which the added thickness mostly repeats.", "note": "This is one small glass. Its step scatters from glass to glass by 0.6 to 1.2 V, depending on the layer, so only the mean of many is a prediction. A state's shares are as the DFT code divides it among the atoms, and another division would give other shares.", "zero_of_the_shifts": "The blank only adds HfO₂ to HfO₂, which should shift nothing, yet its vacuum step lies 0.26 ± 0.05 V from that of the stack with no layer, for an unknown cause. So the zero of these shifts is unsure by about that much, and those from the blank were mostly more negative than the measured ones.", "threshold_shift_of_all_cells_V": {"mean": -0.873, "standard_error": 0.079, "cells": 127, "mean_from_the_stack_with_no_layer": -0.61}, "r2SCAN": {"vacuum_step_hafnia_less_silica_eV": -1.317, "slab_gap_eV": 2.645, "highest_filled_state_shares": {"O": 0.94, "Si": 0.05, "Hf": 0.0, "Te": 0.0, "Sr": 0.01}, "lowest_empty_state_shares": {"O": 0.44, "Si": 0.01, "Hf": 0.04, "Te": 0.5, "Sr": 0.01}, "threshold_shift_V": -0.306, "largest_force_left_eV_per_angstrom": 0.049, "dopants": {"Sr": {"effective_coordination_number": 5.16, "oxygen_bond_angstrom": 2.492, "share_of_its_oxygens_on_Si": 0.45, "share_of_its_oxygens_on_Hf": 0.45}, "Te": {"effective_coordination_number": 3.56, "oxygen_bond_angstrom": 1.947, "share_of_its_oxygens_on_Si": 0.3, "share_of_its_oxygens_on_Hf": 0.65}}, "Si_O_Si_bridges": 41, "oxygens_on_one_Si": 14, "O_O_bonds": 0}, "structure_from_the_learned_potentials": {"cell_angstrom": [10.5, 10.5, 30.0], "elements": "O Si O Si O O O Si Si Si Si O O O O O O O Si O O O O O O O O Si Si O O O Si Si Si Si O O O O O Si O Si Si O O Si O O O Si Si Si O O Si O O O O O O O O O O Si Si O O Si O O O O Hf O Hf O Hf O O O O O O O Hf O O O O Hf O Hf Hf Hf Hf Hf O O O O O O O O Hf Hf O O O O O O O O Hf Hf O O Hf O Hf O O Hf O Hf O Hf O O Hf O Hf O Hf Hf O Hf O O O O O Te O O O O O O O Te O O O Te Te Sr Te Te Sr O", "tags": "1110001101110111100011001101110100101100111100011110000000010000010000011221121111111212211212212211222212111121112221121222222221121121221211221111111111111111111111", "positions_angstrom": [[6.918, 4.276, 12.472], [1.862, 2.827, 15.53], [6.055, 10.392, 13.078], [8.991, 2.382, 6.537], [5.299, 9.043, 7.436], [9.316, 6.219, 5.451], [1.434, 7.205, 18.515], [8.844, 0.608, 11.673], [4.609, 7.704, 8.019], [0.492, 4.816, 10.609], [5.183, 1.022, 13.808], [1.892, 10.086, 10.248], [9.418, 9.768, 7.799], [7.709, 6.565, 13.535], [6.924, 5.613, 9.835], [2.722, 6.774, 13.528], [4.26, 5.114, 9.876], [3.86, 3.095, 8.324], [1.38, 1.75, 6.896], [6.755, 5.609, 5.444], [1.111, 1.572, 14.852], [4.9, 7.569, 9.615], [10.026, 8.776, 5.45], [5.055, 3.831, 6.185], [8.098, 1.891, 12.411], [8.629, 0.817, 10.1], [8.08, 2.36, 7.891], [5.444, 6.159, 10.256], [6.415, 5.718, 13.076], [8.401, 0.73, 14.839], [10.437, 7.407, 7.649], [3.637, 0.364, 13.831], [5.292, 5.45, 6.117], [2.692, 6.386, 6.468], [2.676, 0.905, 9.629], [8.342, 5.941, 9.077], [5.518, 6.361, 11.879], [9.697, 5.48, 9.816], [0.071, 2.704, 6.81], [8.96, 0.892, 5.833], [1.754, 4.291, 9.701], [1.287, 6.968, 12.708], [10.464, 0.351, 11.811], [0.701, 9.512, 11.103], [9.948, 10.167, 6.3], [8.339, 5.241, 7.636], [8.464, 3.611, 5.618], [7.494, 1.555, 9.197], [1.214, 6.094, 11.385], [1.181, 8.552, 12.331], [3.049, 1.875, 10.796], [4.161, 2.634, 6.802], [5.199, 0.071, 7.951], [8.218, 5.172, 6.017], [0.951, 0.298, 6.298], [2.693, 2.35, 6.131], [10.4, 7.28, 6.018], [2.547, 5.174, 7.561], [3.906, 0.121, 8.93], [10.223, 8.696, 10.11], [8.208, 7.57, 8.918], [5.4, 6.366, 7.484], [3.919, 6.022, 5.434], [6.625, 0.3, 8.659], [1.715, 1.569, 8.46], [8.328, 9.706, 12.359], [4.995, 1.237, 6.825], [9.597, 8.398, 8.648], [3.162, 4.442, 8.889], [3.12, 7.67, 7.362], [1.366, 6.71, 5.616], [6.743, 2.756, 11.934], [4.666, 8.566, 15.587], [1.812, 9.662, 24.562], [1.813, 6.164, 24.566], [6.316, 2.699, 17.606], [4.778, 4.446, 19.788], [1.81, 2.662, 24.562], [8.398, 7.871, 17.899], [5.394, 0.563, 18.488], [4.485, 1.002, 20.354], [4.785, 7.722, 18.378], [8.014, 0.824, 19.892], [3.511, 2.845, 15.529], [0.256, 1.026, 18.655], [4.217, 4.414, 22.553], [1.387, 2.908, 17.048], [9.466, 4.42, 22.551], [2.962, 7.913, 24.138], [5.304, 9.712, 20.895], [0.247, 9.599, 20.935], [9.47, 7.912, 22.553], [5.581, 6.042, 20.815], [2.959, 0.913, 24.135], [6.738, 0.915, 22.749], [4.544, 1.884, 16.989], [0.376, 9.662, 23.033], [5.627, 6.164, 23.037], [5.679, 7.913, 20.129], [9.146, 6.757, 14.882], [9.463, 0.919, 22.55], [1.492, 4.414, 22.748], [9.503, 9.666, 24.501], [9.501, 2.667, 24.502], [8.128, 3.89, 19.298], [9.505, 6.164, 24.508], [7.183, 3.698, 15.346], [10.098, 7.51, 16.713], [9.654, 4.532, 20.342], [7.508, 4.326, 17.436], [6.742, 4.416, 22.747], [5.45, 5.804, 14.435], [0.136, 2.708, 20.792], [7.236, 6.917, 16.593], [4.213, 0.914, 22.552], [7.064, 6.164, 24.565], [4.254, 9.665, 24.51], [2.606, 1.142, 20.088], [7.378, 0.975, 18.121], [8.208, 0.915, 24.134], [7.517, 7.997, 19.62], [4.254, 6.162, 24.506], [8.213, 7.913, 24.136], [1.497, 7.914, 22.746], [2.959, 4.412, 24.136], [7.06, 2.666, 24.563], [6.744, 7.913, 22.748], [5.623, 2.665, 23.036], [7.063, 9.663, 24.563], [9.9, 0.72, 20.455], [1.599, 4.199, 14.638], [5.625, 9.663, 23.037], [3.711, 2.972, 18.599], [0.602, 4.348, 18.975], [0.374, 2.664, 23.033], [5.722, 5.19, 18.024], [8.211, 4.415, 24.136], [1.488, 0.913, 22.746], [1.572, 2.492, 18.98], [0.376, 6.165, 23.037], [5.361, 2.766, 20.796], [5.139, 6.811, 16.657], [4.219, 7.92, 22.555], [4.25, 2.664, 24.505], [3.464, 5.826, 16.029], [3.182, 0.265, 16.698], [10.497, 3.686, 11.584], [7.546, 9.581, 14.106], [9.239, 8.755, 14.725], [8.766, 2.264, 16.931], [5.598, 1.157, 15.367], [0.467, 6.159, 20.899], [6.702, 2.516, 10.313], [5.416, 2.299, 12.823], [9.355, 6.09, 18.671], [3.148, 9.613, 15.219], [3.005, 5.365, 19.92], [9.236, 5.026, 16.247], [0.174, 6.511, 13.779], [0.387, 5.753, 17.454], [3.422, 5.11, 14.265], [1.548, 2.24, 12.449], [8.726, 2.697, 15.049], [2.065, 6.994, 20.265], [10.43, 0.008, 16.37], [8.249, 9.798, 17.428]]}, "structure_after_r2SCAN": {"cell_angstrom": [10.5, 10.5, 30.0], "elements": "O Si O Si O O O Si Si Si Si O O O O O O O Si O O O O O O O O Si Si O O O Si Si Si Si O O O O O Si O Si Si O O Si O O O Si Si Si O O Si O O O O O O O O O O Si Si O O Si O O O O Hf O Hf O Hf O O O O O O O Hf O O O O Hf O Hf Hf Hf Hf Hf O O O O O O O O Hf Hf O O O O O O O O Hf Hf O O Hf O Hf O O Hf O Hf O Hf O O Hf O Hf O Hf Hf O Hf O O O O O Te O O O O O O O Te O O O Te Te Sr Te Te Sr O", "tags": "1110001101110111100011001101110100101100111100011110000000010000010000011221121111111212211212212211222212111121112221121222222221121121221211221111111111111111111111", "positions_angstrom": [[6.875, 4.202, 12.372], [1.956, 2.628, 15.297], [6.117, 10.268, 12.86], [8.991, 2.382, 6.537], [5.299, 9.043, 7.436], [9.316, 6.219, 5.451], [1.521, 6.983, 18.226], [8.834, 0.54, 11.597], [4.609, 7.704, 8.019], [0.511, 4.873, 10.575], [5.217, 0.838, 13.636], [1.92, 10.179, 10.325], [9.418, 9.768, 7.799], [7.724, 6.487, 13.365], [6.925, 5.619, 9.836], [2.753, 6.694, 13.439], [4.263, 5.12, 9.85], [3.86, 3.095, 8.324], [1.38, 1.75, 6.896], [6.755, 5.609, 5.444], [1.185, 1.399, 14.603], [4.9, 7.578, 9.614], [10.026, 8.776, 5.45], [5.055, 3.831, 6.185], [8.077, 1.819, 12.346], [8.677, 0.824, 10.034], [8.08, 2.36, 7.891], [5.441, 6.162, 10.235], [6.414, 5.639, 12.991], [8.443, 0.546, 14.645], [10.437, 7.407, 7.649], [3.696, 0.147, 13.668], [5.292, 5.45, 6.117], [2.692, 6.386, 6.468], [2.713, 0.948, 9.619], [8.342, 5.941, 9.077], [5.473, 6.324, 11.86], [9.706, 5.494, 9.788], [0.071, 2.704, 6.81], [8.96, 0.892, 5.833], [1.752, 4.25, 9.696], [1.347, 6.952, 12.597], [10.446, 0.338, 11.811], [0.724, 9.523, 11.105], [9.948, 10.167, 6.3], [8.339, 5.241, 7.636], [8.464, 3.611, 5.618], [7.506, 1.541, 9.165], [1.288, 6.198, 11.201], [1.22, 8.559, 12.328], [3.147, 1.949, 10.738], [4.161, 2.634, 6.802], [5.199, 0.071, 7.951], [8.218, 5.172, 6.017], [0.951, 0.298, 6.298], [2.693, 2.35, 6.131], [10.4, 7.28, 6.018], [2.547, 5.174, 7.561], [3.906, 0.121, 8.93], [10.272, 8.709, 10.087], [8.208, 7.57, 8.918], [5.4, 6.366, 7.484], [3.919, 6.022, 5.434], [6.625, 0.3, 8.659], [1.715, 1.569, 8.46], [8.351, 9.59, 12.178], [4.995, 1.237, 6.825], [9.597, 8.398, 8.648], [3.162, 4.442, 8.889], [3.12, 7.67, 7.362], [1.366, 6.71, 5.616], [6.712, 2.683, 11.87], [4.716, 8.388, 15.429], [1.911, 9.412, 24.268], [1.912, 5.914, 24.272], [6.382, 2.513, 17.36], [4.832, 4.216, 19.572], [1.909, 2.412, 24.268], [8.485, 7.658, 17.689], [5.48, 0.357, 18.212], [4.582, 0.752, 20.078], [4.842, 7.519, 18.194], [8.081, 0.601, 19.601], [3.602, 2.661, 15.269], [0.332, 0.782, 18.382], [4.316, 4.164, 22.259], [1.503, 2.666, 16.814], [9.566, 4.17, 22.257], [3.062, 7.663, 23.844], [5.426, 9.484, 20.621], [0.327, 9.356, 20.63], [9.569, 7.662, 22.259], [5.703, 5.78, 20.562], [3.058, 0.662, 23.841], [6.837, 0.665, 22.455], [4.606, 1.706, 16.773], [0.476, 9.412, 22.739], [5.727, 5.914, 22.743], [5.77, 7.666, 19.916], [9.188, 6.594, 14.682], [9.562, 0.669, 22.256], [1.591, 4.164, 22.454], [9.602, 9.416, 24.207], [9.6, 2.417, 24.208], [8.199, 3.713, 19.032], [9.604, 5.914, 24.214], [7.274, 3.483, 15.092], [10.169, 7.308, 16.481], [9.752, 4.312, 20.055], [7.555, 4.141, 17.185], [6.841, 4.165, 22.453], [5.507, 5.656, 14.374], [0.236, 2.462, 20.5], [7.308, 6.686, 16.409], [4.312, 0.664, 22.258], [7.163, 5.914, 24.271], [4.353, 9.415, 24.216], [2.706, 0.869, 19.785], [7.452, 0.762, 17.832], [8.308, 0.664, 23.84], [7.601, 7.746, 19.398], [4.353, 5.912, 24.212], [8.312, 7.663, 23.842], [1.596, 7.663, 22.452], [3.058, 4.162, 23.842], [7.16, 2.416, 24.269], [6.843, 7.662, 22.454], [5.723, 2.415, 22.742], [7.162, 9.413, 24.269], [9.963, 0.476, 20.17], [1.666, 4.033, 14.455], [5.724, 9.413, 22.743], [3.771, 2.784, 18.375], [0.682, 4.118, 18.684], [0.473, 2.414, 22.739], [5.758, 4.976, 17.787], [8.31, 4.164, 23.842], [1.587, 0.663, 22.452], [1.646, 2.241, 18.737], [0.475, 5.915, 22.743], [5.452, 2.516, 20.526], [5.197, 6.608, 16.471], [4.318, 7.67, 22.261], [4.35, 2.414, 24.211], [3.474, 5.66, 15.884], [3.232, 0.083, 16.507], [10.507, 3.837, 11.645], [7.573, 9.422, 13.915], [9.264, 8.584, 14.518], [8.849, 2.07, 16.703], [5.669, 0.922, 15.191], [0.579, 5.933, 20.616], [6.692, 2.48, 10.256], [5.407, 2.179, 12.733], [9.474, 5.893, 18.431], [3.206, 9.415, 15.05], [3.092, 5.21, 19.689], [9.32, 4.823, 16.007], [0.23, 6.38, 13.597], [0.471, 5.546, 17.189], [3.435, 4.996, 14.117], [1.521, 2.249, 12.278], [8.818, 2.497, 14.829], [2.138, 6.829, 19.975], [10.518, -0.209, 16.121], [8.33, 9.574, 17.178]]}, "run_times": ["melt and quench of 2 cells with the learned potential PET-MAD, 64 runs (166 atoms): 2,461 to 4,590 s each on 4 vCPUs (AMD EPYC, Intel Xeon).", "r²SCAN relaxation, 128 runs (166 atoms): 135 to 1,340 s each on 16 vCPUs (AMD EPYC, Intel Xeon).", "HSE06 single point, 3 runs (166 atoms): 553 to 999 s each on 16 vCPUs (AMD EPYC, Intel Xeon)."]}